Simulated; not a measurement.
{"formula": "BeCl2·4H2O", "space_group": "P2_1/c", "property": "spin–orbit splittings at the band edges", "method": {"name": "r²SCAN with spin–orbit coupling", "program": "dft", "known_error": "In our tests on 11 semiconductors with no atom heavier than tellurium, r²SCAN's split-off energies were typically 5% under the measured ones (in Carrier and Wei, arXiv:cond-mat/0403409), while its gaps are usually too narrow, and its spin splittings have had only one test against measurement (Sakano et al., arXiv:1205.3005)."}, "notes": ["The bands, and so the gap, were made self-consistent with spin–orbit coupling, with no atom moved.", "The crystal has an inversion, which with time reversal keeps every level twofold, so no band's spins are split.", "The remaining notes are on the crystal's structure and ground state.", "In a crystal of molecules, the gap in r²SCAN+rVV10 was typically 35 to 45% narrower than by G₀W₀ in our tests."], "values": {"r²SCAN_gap_without_the_coupling_eV": 6.03, "r²SCAN_gap_with_the_coupling_eV": 6.02, "valence_top_at": "Γ", "conduction_bottom_at": "Γ", "valence_spin_splitting_meV": 0, "valence_spin_splitting_coefficient_α_eV_Å": 0, "conduction_spin_splitting_meV": 0, "conduction_spin_splitting_coefficient_α_eV_Å": 0}, "structure": {"cell": {"a": 6.551, "b": 12.863, "c": 7.801, "beta": 103.56}, "sites": [["Be", "4e", 0.1838, 0.0972, 0.2557], ["O", "4e", 0.0376, 0.5945, 0.3898], ["O", "4e", 0.1461, 0.144, 0.4372], ["O", "4e", 0.2855, 0.5175, 0.786], ["O", "4e", 0.339, 0.1716, 0.176], ["H", "4e", 0.004, 0.1675, 0.4433], ["H", "4e", 0.1179, 0.6584, 0.4307], ["H", "4e", 0.1381, 0.5395, 0.3756], ["H", "4e", 0.2195, 0.124, 0.558], ["H", "4e", 0.2595, 0.5752, 0.8611], ["H", "4e", 0.3601, 0.1547, 0.0583], ["H", "4e", 0.4132, 0.5354, 0.7446], ["H", "4e", 0.4725, 0.1933, 0.2546], ["Cl", "4e", 0.2787, 0.7073, 0.0177], ["Cl", "4e", 0.3183, 0.0762, 0.8148]], "relaxed_in": "r²SCAN+rVV10", "starting_structure": "a calculated one from the Materials Project"}, "ground_state": {"method": "r²SCAN+rVV10", "program": "dft", "energy_above_hull_meV_per_atom": 0, "magnetic_order": "none"}, "notes_on_the_results": {"notes": ["Without the coupling, neither edge is a threefold level that lies clear of the other bands, so no split-off energy is given."]}, "run_times": {"this_property": ["r²SCAN single point, 2 runs (60 atoms): 9 s (20 k-points) and 9 s (60 k-points) on 16 vCPUs (AMD EPYC).", "r²SCAN single point with band energies, 2 runs (60 atoms, 20 k-points): 11 s (bands at 48 k-points) and 11 s (bands at 5 k-points) on 16 vCPUs.", "r²SCAN+SOC single point with band energies (60 atoms, 20 k-points, with a search for the band edges over many further k-points): 30 s on 16 vCPUs (AMD EPYC).", "Together these used 19 vCPU-minutes."]}}